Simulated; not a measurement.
{"formula": "ScMgBi2", "space_group": "R3m", "property": "optical response and colour of a metal", "method": {"name": "r²SCAN+rVV10", "program": "dft", "known_error": "In our tests on 21 metals, its reflectance near 633 nm missed the measured one by 4 percentage points in the median, but by 19 to 28 in copper, TiN and AuAl₂, and in an earlier test by 38 in VN."}, "notes": ["The spectrum is that of independent particles, without local fields or spin–orbit coupling. The free electrons' damping isn't calculated, but taken as 0.1 eV. The transitions between bands are smeared by 0.1 eV, and their lifetimes, which would smooth peaks and dips, are left out.", "A reflectance is a flat surface's at normal incidence, and the colour is that of its mirror reflection in daylight. They and ε are means over polarisations. The film is free-standing and has that mean ε, and the sunlight is AM1.5G. The sphere is far smaller than the wavelength, and a value for a range is a mean over photon energy.", "The lowest plasmon is taken as the first energy at which ε₁ rises through zero with an ε₂ under 2, or under 5 if that zero is sharp. The strongest peak of energy loss can lie far higher. Over 8 eV ε₁ often grazes zero, so the plasmon can be many eV wide, and another zero could have counted. Its energy hasn't been tested against measurement."], "values": {"unscreened_plasma_energy_of_free_electrons_eV": 4.38, "least_unscreened_plasma_energy_over_polarisations_eV": 3.44, "polarisation_of_plasmon_and_onset": "along c", "lowest_plasmon_eV": 14.61, "interband_onset_eV": null, "reflectance_percent": {"450 nm": 45, "550 nm": 47, "633 nm": 47, "650 nm": 46}, "permittivity_at_633_nm": {"ε1": 6.8, "ε2": 18}, "interband_ε2": {"0.5 eV": 7.4, "0.75 eV": 7.6, "1 eV": 7.8, "1.25 eV": 9.7, "1.5 eV": 16, "2 eV": 18, "3 eV": 13, "5 eV": 7.9}, "colour_CIELAB": {"L*": 74, "a*": 1, "b*": 2, "C*": 2}, "sunlight_absorbed_by_an_opaque_piece_percent": 52, "daylight_through_a_10_nm_film_percent": 28, "width_of_hyperbolic_range_eV": 0.0, "absorption_of_a_small_sphere_in_water_um2_per_um3": {"400 to 700 nm": 14, "700 to 1350 nm": 6.7}, "mean_interband_ε2_from_800_to_2500_nm": 9.6}, "structure": {"cell": {"a": 4.399, "c": 19.93}, "sites": [["Sc", "3a", 0, 0, 0], ["Mg", "3a", 0, 0, 0.1701], ["Bi", "3a", 0, 0, 0.4136], ["Bi", "3a", 0, 0, 0.5877]], "relaxed_in": "r²SCAN+rVV10", "starting_structure": "a calculated one from the Alexandria database"}, "ground_state": {"method": "r²SCAN+rVV10", "program": "dft", "energy_above_hull_meV_per_atom": 118, "magnetic_order": "none"}, "notes_on_the_results": {"notes": ["The free electrons' plasma energy is 4.38 eV (3.4 across c and 5.8 along c). The plasmon is given for light polarised along c, where the crystal conducts best. That polarisation's ε₁ first rises through zero at 1.40 eV, but with an ε₂ of 12 that is too damped to count as a plasmon. The lowest zero that is sharp, or has little loss, is the plasmon at 14.61 eV.", "Up to 8 eV, the mean ε₂ of the transitions between bands has local peaks of 18 at 2.0 eV and 16 at 3.6 eV. For light polarised along c, the ε₂ of the transitions between bands is already over 1 at 0.3 eV, the lowest energy that is looked at, so no onset is given. But it falls under 1 higher up. Counting only energies below 5 eV, it stays there longest from 0.50 eV, and that stretch ends at 0.77 eV. A clear window, in which it stays under 1 just above the plasmon, is looked for only where the plasmon lies under 5 eV.", "The absorption of a small sphere of it in water has no strong, clear peak between 0.5 and 5 eV, but rises to 62 μm² per μm³ by 5 eV. The sphere's plasmon needs ε₁ near −3.5 and a small ε₂.", "From 0.86 eV to 1.40 eV, ε₁ is negative for one polarisation and positive for another, and that is the widest of several such stretches. But to count as hyperbolic it has to be larger in size than ε₂ in both, and no such range is 0.05 eV wide. Within that stretch it comes nearest at 1.06 eV, where ε is 7.0 + 7.8i across c and −10 + 11i along c."]}, "run_times": {"this_property": ["r²SCAN+rVV10 single point with independent-particle optics (4 atoms, 675 k-points, 62 bands, k·p interpolation between the k-points): 37 s on 4 vCPUs (AMD EPYC)."]}}